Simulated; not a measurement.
{"series": "On fluorinated α-Al₂O₃(0001), with 15.3 F per nm², BL₃ hands one L to one Al atom, and leaves with one of the surface's halogen atoms", "what_changes": "the ligand L", "about": "These values are gathered from the members' own records, and the series may have further members that aren't given here. A pair of members is compared in the methods that have both. The methods disagree on it if two put it in opposite orders, each by more than any stated margin, and it's otherwise too close to tell if one is within that margin. Signs are counted likewise. A percentage is null where the mean size is within the margin. Agreement between methods doesn't show that they're right.", "quantities": [{"quantity": "the adsorption energy, in eV", "methods_and_checks": ["A model of a step in thermal atomic layer etching. Materials and reagents are varied systematically, so this pair needn't be a known or workable etch. A star marks what is bound to the surface. Each gas is the one written molecule, though some would condense or form dimers, as those of Al and Ga do strongly. Plane-wave PAW DFT on slabs in the DFT code, with no zero-point terms. A learned potential proposed the structures, r²SCAN+rVV10 converged them, and any other method is a single point on those. This sort missed our check against the temperatures at which chlorosilanes begin to exchange Cl for F on fluoride powders, which tests only an order. Over 14 cases, the path's highest point over the free reagent in r²SCAN+rVV10 put 16 of 22 like pairs (73%) in the measured order, where the mark was 75% and chance gives 50%. No other reagent or sort of surface was tested. Si(CH₃)₄, which doesn't react, lay above SiCl₄ on 5 of the 5 fluorides that have both values, where the mark was 5 of 6. No single step's measured barrier was found. RPBE has no dispersion term, so can put a state that dispersion binds, as it does a large adsorbed molecule, far too high. The methods' agreement is therefore also counted without it. A search with twice the effort and another seed led DFT to a highest saddle or a product over 0.1 eV lower in 8 of 28 repeated cases (by up to 1.19 eV), and to another sort of outcome in 3. On bare oxides alone, it found a lower one in 4 of 7. "], "members": [{"member": "Br", "note": "F* + BBr₃ → Br* + BFBr₂. Its own record lists a doubt.", "r²SCAN+rVV10": -0.33, "HSE06-D3(BJ)": -0.48, "rev-vdW-DF2": -0.29, "RPBE": 0.19, "ωB97M-V": -0.37}, {"member": "CH₃", "note": "F* + B(CH₃)₃ → CH₃* + BF(CH₃)₂. Its own record lists a doubt.", "r²SCAN+rVV10": -0.31, "HSE06-D3(BJ)": -0.36, "rev-vdW-DF2": -0.27, "RPBE": 0.22, "ωB97M-V": -0.33}, {"member": "Cl", "note": "F* + BCl₃ → Cl* + BFCl₂. Its own record lists a doubt.", "r²SCAN+rVV10": -0.3, "HSE06-D3(BJ)": -0.38, "rev-vdW-DF2": -0.26, "RPBE": 0.18, "ωB97M-V": -0.32}, {"member": "I", "note": "F* + BI₃ → I* + BFI₂. Its own record lists a doubt.", "r²SCAN+rVV10": -0.4, "HSE06-D3(BJ)": -0.64, "rev-vdW-DF2": -0.35, "RPBE": 0.22, "ωB97M-V": -0.46}], "agreement": {"margin": 0.03, "all methods but RPBE": {"on_each_member's_sign": {"agree": 4, "disagree": 0}, "on_each_pair's_order": {"agree": 3, "disagree": 0, "too_close_to_tell": 3}}, "all methods": {"on_each_member's_sign": {"agree": 0, "disagree": 4}, "on_each_pair's_order": {"agree": 0, "disagree": 1, "too_close_to_tell": 5}}, "HSE06-D3(BJ) against r²SCAN+rVV10": {"on_each_member's_sign": {"agree": 4, "disagree": 0}, "on_each_pair's_order": {"agree": 3, "disagree": 0, "too_close_to_tell": 3}, "mean_difference": -0.13, "mean_absolute_difference_as_percent_of_the_mean_size": 38.8, "mean_absolute_difference_in_changes_between_members_as_percent_of_their_mean_size": 200.0}, "rev-vdW-DF2 against r²SCAN+rVV10": {"on_each_member's_sign": {"agree": 4, "disagree": 0}, "on_each_pair's_order": {"agree": 3, "disagree": 0, "too_close_to_tell": 3}, "mean_difference": 0.0425, "mean_absolute_difference_as_percent_of_the_mean_size": 12.7, "mean_absolute_difference_in_changes_between_members_as_percent_of_their_mean_size": 9.4}, "ωB97M-V against r²SCAN+rVV10": {"on_each_member's_sign": {"agree": 4, "disagree": 0}, "on_each_pair's_order": {"agree": 3, "disagree": 0, "too_close_to_tell": 3}, "mean_difference": -0.035, "mean_absolute_difference_as_percent_of_the_mean_size": 10.4, "mean_absolute_difference_in_changes_between_members_as_percent_of_their_mean_size": 43.7}, "RPBE against r²SCAN+rVV10": {"on_each_member's_sign": {"agree": 0, "disagree": 4}, "on_each_pair's_order": {"agree": 0, "disagree": 1, "too_close_to_tell": 5}, "mean_difference": 0.537, "mean_absolute_difference_as_percent_of_the_mean_size": 160.4, "mean_absolute_difference_in_changes_between_members_as_percent_of_their_mean_size": 134.4}}}, {"quantity": "the reaction energy, in eV", "methods_and_checks": ["A model of a step in thermal atomic layer etching. Materials and reagents are varied systematically, so this pair needn't be a known or workable etch. A star marks what is bound to the surface. Each gas is the one written molecule, though some would condense or form dimers, as those of Al and Ga do strongly. Plane-wave PAW DFT on slabs in the DFT code, with no zero-point terms. A learned potential proposed the structures, r²SCAN+rVV10 converged them, and any other method is a single point on those. This sort missed our check against the temperatures at which chlorosilanes begin to exchange Cl for F on fluoride powders, which tests only an order. Over 14 cases, the path's highest point over the free reagent in r²SCAN+rVV10 put 16 of 22 like pairs (73%) in the measured order, where the mark was 75% and chance gives 50%. No other reagent or sort of surface was tested. Si(CH₃)₄, which doesn't react, lay above SiCl₄ on 5 of the 5 fluorides that have both values, where the mark was 5 of 6. No single step's measured barrier was found. RPBE has no dispersion term, so can put a state that dispersion binds, as it does a large adsorbed molecule, far too high. The methods' agreement is therefore also counted without it. A search with twice the effort and another seed led DFT to a highest saddle or a product over 0.1 eV lower in 8 of 28 repeated cases (by up to 1.19 eV), and to another sort of outcome in 3. On bare oxides alone, it found a lower one in 4 of 7. "], "members": [{"member": "Br", "note": "F* + BBr₃ → Br* + BFBr₂. The surface after is in the lowest form that was found with the ligand on that atom, and not the path's own. Its own record lists a doubt.", "r²SCAN+rVV10": 0.75, "rev-vdW-DF2": 0.76, "RPBE": 1.0, "HSE06-D3(BJ)": 0.56, "ωB97M-V": 0.62}, {"member": "CH₃", "note": "F* + B(CH₃)₃ → CH₃* + BF(CH₃)₂. The surface after is in the lowest form that was found with the ligand on that atom, and not the path's own. Its own record lists a doubt.", "r²SCAN+rVV10": 1.37, "rev-vdW-DF2": 1.29, "RPBE": 1.46, "HSE06-D3(BJ)": 1.25, "ωB97M-V": 1.3}, {"member": "Cl", "note": "F* + BCl₃ → Cl* + BFCl₂. The surface after is in the lowest form that was found with the ligand on that atom, and not the path's own. Its own record lists a doubt.", "r²SCAN+rVV10": 0.54, "rev-vdW-DF2": 0.55, "RPBE": 0.76, "HSE06-D3(BJ)": 0.41, "ωB97M-V": 0.45}, {"member": "I", "note": "F* + BI₃ → I* + BFI₂. The surface after is in the lowest form that was found with the ligand on that atom, and not the path's own. Its own record lists a doubt.", "r²SCAN+rVV10": 1.14, "rev-vdW-DF2": 1.11, "RPBE": 1.38, "HSE06-D3(BJ)": 0.88, "ωB97M-V": 0.96}], "agreement": {"margin": 0.03, "all methods but RPBE": {"on_each_member's_sign": {"agree": 4, "disagree": 0}, "on_each_pair's_order": {"agree": 6, "disagree": 0}}, "all methods": {"on_each_member's_sign": {"agree": 4, "disagree": 0}, "on_each_pair's_order": {"agree": 6, "disagree": 0}}, "rev-vdW-DF2 against r²SCAN+rVV10": {"on_each_member's_sign": {"agree": 4, "disagree": 0}, "on_each_pair's_order": {"agree": 6, "disagree": 0}, "mean_difference": -0.0225, "mean_absolute_difference_as_percent_of_the_mean_size": 3.4, "mean_absolute_difference_in_changes_between_members_as_percent_of_their_mean_size": 10.8}, "HSE06-D3(BJ) against r²SCAN+rVV10": {"on_each_member's_sign": {"agree": 4, "disagree": 0}, "on_each_pair's_order": {"agree": 6, "disagree": 0}, "mean_difference": -0.175, "mean_absolute_difference_as_percent_of_the_mean_size": 18.4, "mean_absolute_difference_in_changes_between_members_as_percent_of_their_mean_size": 16.7}, "ωB97M-V against r²SCAN+rVV10": {"on_each_member's_sign": {"agree": 4, "disagree": 0}, "on_each_pair's_order": {"agree": 6, "disagree": 0}, "mean_difference": -0.118, "mean_absolute_difference_as_percent_of_the_mean_size": 12.4, "mean_absolute_difference_in_changes_between_members_as_percent_of_their_mean_size": 12.8}, "RPBE against r²SCAN+rVV10": {"on_each_member's_sign": {"agree": 4, "disagree": 0}, "on_each_pair's_order": {"agree": 6, "disagree": 0}, "mean_difference": 0.2, "mean_absolute_difference_as_percent_of_the_mean_size": 21.1, "mean_absolute_difference_in_changes_between_members_as_percent_of_their_mean_size": 17.4}}}]}